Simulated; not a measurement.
{"formula": "La2In3SnTe6", "space_group": "C2/m", "property": "plasma frequency and Fermi velocity", "method": {"name": "r²SCAN+rVV10", "program": "The DFT code and BoltzTraP2 26.3.1", "known_error": "In our tests on 28 metals, its plasma frequencies missed the measured ones by 13% in the median and were mostly too high, most of all in the magnets Fe and FeSn, at 1.7 and 2.6 times the measured."}, "notes": ["BoltzTraP2 interpolated the bands from 1102 irreducible k-points. The sums over the Fermi surface are at 300 K, without spin–orbit coupling. The plasma frequency is Drude's, unscreened. All electrons are taken to have one mean free path λ, which isn't calculated. Correlations that make electrons heavier are left out."], "values": {"plasma_frequency_eV": 1.91, "rms_fermi_velocity_1e5_m_per_s": 3.47, "resistivity_times_mean_free_path_1e-16_ohm_m2": 52.7, "lowest_plasma_frequency_eV": 1.31, "highest_plasma_frequency_eV": 2.18, "resistivity_times_mean_free_path_along_best_axis_1e-16_ohm_m2": 43.1, "resistivity_times_mean_free_path_along_worst_axis_1e-16_ohm_m2": 84.6}, "structure": {"cell": {"a": 20.308, "b": 4.495, "c": 9.35, "beta": 105.41}, "sites": [["La", "4i", 0.3361, 0, 0.169], ["In", "2a", 0, 0, 0], ["In", "4i", 0.3311, 0, 0.6627], ["Sn", "2c", 0, 0, 0.5], ["Te", "4i", 0.1635, 0, 0.5888], ["Te", "4i", 0.1694, 0, 0.0794], ["Te", "4i", 0.4994, 0, 0.251]], "relaxed_in": "r²SCAN+rVV10", "starting_structure": "a calculated one from the Alexandria database"}, "ground_state": {"method": "r²SCAN+rVV10", "program": "dft", "energy_above_hull_meV_per_atom": 118, "magnetic_order": "none"}, "notes_on_the_results": {"notes": ["The plasma frequency is 2.18 eV along c, 2.13 along b and 1.31 normal to the bc plane, with a root mean square of 1.91. On their own k-mesh, these sums have 0.40 states per eV and atom at the Fermi level.", "The resistivity times λ is 43.1 × 10⁻¹⁶ Ω m² along b, 45.7 at 2° from c and 84.6 at 2° from the normal to the bc plane, with a harmonic mean of 52.7.", "The remaining notes are on the crystal's structure and ground state.", "The ground state's Fermi level lies about 0.8 eV below a gap of about 0.3 eV, with 1 hole between them for every 12 atoms."]}, "run_times": {"this_property": ["r²SCAN+rVV10 single point with band energies, 7 runs (12 atoms, 135 k-points): from 13 s (bands at 60 k-points) to 51 s (bands at 1,102 k-points) on 16 vCPUs (AMD EPYC), summing to 3.1 min.", "BoltzTraP2, band interpolation and Boltzmann transport, 4 runs (12 atoms, 3 bands): from 2 s (60 irreducible k-points) to 5 s (1,102 irreducible k-points) on 4 vCPUs (Intel Xeon), summing to 11 s.", "Together these used 50 vCPU-minutes."]}}